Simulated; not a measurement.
{"formula": "ZrCoH3", "space_group": "Cmcm", "property": "plasma frequency and Fermi velocity", "method": {"name": "r²SCAN", "program": "The DFT code and BoltzTraP2 26.3.1", "known_error": "In our tests on 28 metals, its plasma frequencies missed the measured ones by 13% in the median and were mostly too high, most of all in the magnets Fe and FeSn, at 1.7 and 2.6 times the measured."}, "notes": ["BoltzTraP2 interpolated the bands from 758 irreducible k-points. The sums over the Fermi surface are at 300 K, without spin–orbit coupling, averaged over magnetic domains. The plasma frequency is Drude's, unscreened. All electrons are taken to have one mean free path λ, which isn't calculated. Correlations that make electrons heavier are left out.", "These are the figures of the magnetic order that is given, and can change much with that order.", "The remaining notes are on the crystal's structure and ground state.", "r²SCAN can give a metal moments that are too large, or that the real one lacks, and can choose the wrong order."], "caution": "The crystal's structure or ground state is in some doubt; see the notes after the results.", "structure": {"cell": {"a": 3.496, "b": 10.507, "c": 4.348}, "sites": [["Zr", "4c", 0, 0.1319, 0.25], ["Co", "4c", 0, 0.4252, 0.25], ["H", "4c", 0, 0.9249, 0.25], ["H", "8f", 0, 0.3113, 0.5019]], "relaxed_in": "r²SCAN", "starting_structure": "a calculated one from the Materials Project"}, "values": {"plasma_frequency_eV": 2.04, "rms_fermi_velocity_1e5_m_per_s": 2.51, "resistivity_times_mean_free_path_1e-16_ohm_m2": 34.7, "lowest_plasma_frequency_eV": 1.69, "highest_plasma_frequency_eV": 2.37, "resistivity_times_mean_free_path_along_best_axis_1e-16_ohm_m2": 25.5, "resistivity_times_mean_free_path_along_worst_axis_1e-16_ohm_m2": 50.8}, "ground_state": {"method": "r²SCAN", "program": "dft", "energy_above_hull_meV_per_atom": 0, "magnetic_order": "antiferromagnetic"}, "notes_on_the_results": {"notes": ["The plasma frequency is 2.37 eV along b, 2.00 along c and 1.69 along a, with a root mean square of 2.04. On their own k-mesh, these sums have 0.20 states per eV and atom at the Fermi level.", "The resistivity times λ is 25.5 × 10⁻¹⁶ Ω m² along b, 36.1 along c and 50.8 along a, with a harmonic mean of 34.7.", "The remaining notes are on the crystal's structure and ground state.", "In its magnetic order, a distortion strains the crystal by up to 0.4% and shifts atoms by up to 0.01 Å, which is averaged out in the structure that is given."]}, "run_times": {"this_property": ["r²SCAN single point with band energies, 3 runs (20 atoms, 630 k-points, spin-polarised): from 34 s (bands at 281 k-points) to 57 s (bands at 758 k-points) on 16 vCPUs (AMD EPYC), summing to 2.3 min.", "BoltzTraP2, band interpolation and Boltzmann transport, 2 runs (20 atoms, 10 bands): 4 s (281 irreducible k-points) and 5 s (758 irreducible k-points) on 4 vCPUs (Intel Xeon).", "Together these used 38 vCPU-minutes."]}}